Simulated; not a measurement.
{"material": "amorphous Ti₀.₉La₀.₁O₁.₉₅ on 4H-SiC", "family": "amorphous insulators on GaN and silicon carbide", "design": {"channel": "4H-SiC", "host": "Ti", "guest": "La", "share": 0.1, "nitrogen": 0}, "what": "one periodic stack of amorphous Ti₀.₉La₀.₁O₁.₉₅ and 4H-SiC(0001), with two interfaces", "formula": "La4Ti31C120H24O80Si120", "method": "Quenched from the melt with the learned potential PET-MAD, and partly relaxed in r²SCAN with the channel's inner planes held. The barriers use this stack's line-up, HSE06 edges for the channel, and dielectric-dependent PBE0 edges for the vibrating glass. The channel is two mirrored halves, whose backs are capped with hydrogen and face each other across a gap.", "check_against_measurements": {"summary": "Barriers for holes were compared with 18 photoemission values from three groups, mostly of simple oxides on GaN. A change of insulator within one group's values was 0.63 eV off, against 1.03 eV for predicting no change, but among the metal oxides alone it was hardly better than predicting no change. Barriers for electrons failed the same check (1.6 eV off, no better than no change), and oxynitrides, the interface's own dipole and the other properties are unchecked.", "properties": {"barrier for holes": {"bar": "missed, with an error in a change of 0.63 eV, where 0.5 was allowed and predicting no change gives 1.03", "least_change_taken_as_resolved": "0.65 eV"}}, "failed": {"barrier for electrons": "an error in a change of 1.63 eV, against a bar of 0.50 and 1.60 for predicting no change"}}, "known_limit": "Against 12 measured cases on GaN and SiC, ten of this method's conduction edges were within about 0.8 eV, as often high as low. MgO's was about 3 eV too low, and that of an oxide of Al and Ti 1.5 eV too high. So a change in the barrier for electrons between insulators was no better than predicting none.", "caveats": ["By our own rule, a cell is partly crystallised if its cations' strongest Bragg peak is over half a perfect crystal's. Glassy ones have 0.15 to 0.4 of it, and some lie between.", "The hybrid's gaps of these glasses can miss those of real films by about 2 eV either way. Silica's is 9.9 eV against a measured 8.9 (Afanas'ev and Stesmans, 2000), and MgO's barriers on GaN are 2.3 eV for holes and 0.1 for electrons, against a measured 1.2 and 2.8 (Supardan and colleagues, 2019)."], "quench_ps": 13.8, "partly_crystallised": false, "strongest_bragg_peak_of_the_cations": 0.215, "barriers_ev": {"electrons": -0.265, "holes": 1.879}, "r2scan_gap_at_one_k_point_ev": 1.738, "largest_force_left_ev_angstrom": 0.193, "structure_from_learned_potential": {"lattice_angstrom": [[9.228, 5.328, 0.0], [-9.228, 5.328, 0.0], [0.0, 0.0, 45.089]], "sites_fractional": [["Si", 0.9993, 0.4976, 0.6096], ["Si", 0.1657, 0.8338, 0.6091], ["Si", 0.001, 0.9956, 0.6077], ["Si", 0.1673, 0.3294, 0.6088], ["Si", 0.3342, 0.6679, 0.6081], ["Si", 0.3369, 0.1672, 0.6083], ["Si", 0.5014, 0.4986, 0.6062], ["Si", 0.6653, 0.8295, 0.6057], ["Si", 0.5044, 0.9984, 0.6075], ["Si", 0.6691, 0.334, 0.606], ["Si", 0.8318, 0.6666, 0.6077], ["Si", 0.8408, 0.1644, 0.6093], ["C", 0.1664, 0.6662, 0.5952], ["C", 0.336, 0.9998, 0.5949], ["C", 0.1687, 0.1642, 0.5942], ["C", 0.333, 0.4988, 0.595], ["C", 0.4998, 0.8317, 0.5926], ["C", 0.501, 0.3322, 0.593], ["C", 0.6661, 0.6642, 0.5925], ["C", 0.8346, 0.9975, 0.594], ["C", 0.6723, 0.1667, 0.5948], ["C", 0.835, 0.5012, 0.594], ["C", 0.9994, 0.8306, 0.5937], ["C", 0.0026, 0.3323, 0.5944], ["Si", 0.1664, 0.6666, 0.5527], ["Si", 0.3335, 0.9998, 0.5525], ["Si", 0.167, 0.1662, 0.5522], ["Si", 0.3327, 0.4998, 0.5523], ["Si", 0.4995, 0.8329, 0.5515], ["Si", 0.4999, 0.333, 0.5515], ["Si", 0.6667, 0.6661, 0.5513], ["Si", 0.8338, 0.0001, 0.552], ["Si", 0.6681, 0.1666, 0.5523], ["Si", 0.834, 0.5006, 0.5521], ["Si", 0.9998, 0.8327, 0.552], ["Si", 0.0004, 0.3331, 0.5525], ["C", 0.1667, 0.5, 0.5381], ["C", 0.3333, 0.8333, 0.5381], ["C", 0.1667, 1.0, 0.5381], ["C", 0.3333, 0.3333, 0.5381], ["C", 0.5, 0.6667, 0.5381], ["C", 0.5, 0.1667, 0.5381], ["C", 0.6667, 0.5, 0.5381], ["C", 0.8333, 0.8333, 0.5381], ["C", 0.6667, 1.0, 0.5381], ["C", 0.8333, 0.3333, 0.5381], ["C", 0.0, 0.6667, 0.5381], ["C", 0.0, 0.1667, 0.5381], ["Si", 0.1667, 0.5, 0.4961], ["Si", 0.3333, 0.8333, 0.4961], ["Si", 0.1667, 1.0, 0.4961], ["Si", 0.3333, 0.3333, 0.4961], ["Si", 0.5, 0.6667, 0.4961], ["Si", 0.5, 0.1667, 0.4961], ["Si", 0.6667, 0.5, 0.4961], ["Si", 0.8333, 0.8333, 0.4961], ["Si", 0.6667, 1.0, 0.4961], ["Si", 0.8333, 0.3333, 0.4961], ["Si", 0.0, 0.6667, 0.4961], ["Si", 0.0, 0.1667, 0.4961], ["C", 0.1667, 0.6667, 0.4821], ["C", 0.3333, 0.0, 0.4821], ["C", 0.1667, 0.1667, 0.4821], ["C", 0.3333, 0.5, 0.4821], ["C", 0.5, 0.8333, 0.4821], ["C", 0.5, 0.3333, 0.4821], ["C", 0.6667, 0.6667, 0.4821], ["C", 0.8333, 0.0, 0.4821], ["C", 0.6667, 0.1667, 0.4821], ["C", 0.8333, 0.5, 0.4821], ["C", 0.0, 0.8333, 0.4821], ["C", 0.0, 0.3333, 0.4821], ["Si", 0.1667, 0.6667, 0.4402], ["Si", 0.3333, 0.0, 0.4402], ["Si", 0.1667, 0.1667, 0.4402], ["Si", 0.3333, 0.5, 0.4402], ["Si", 0.5, 0.8333, 0.4402], ["Si", 0.5, 0.3333, 0.4402], ["Si", 0.6667, 0.6667, 0.4402], ["Si", 0.8333, 0.0, 0.4402], ["Si", 0.6667, 0.1667, 0.4402], ["Si", 0.8333, 0.5, 0.4402], ["Si", 0.0, 0.8333, 0.4402], ["Si", 0.0, 0.3333, 0.4402], ["C", 1.0, 0.5, 0.4264], ["C", 0.1667, 0.8333, 0.4264], ["C", 0.0, 0.0, 0.4264], ["C", 0.1667, 0.3333, 0.4264], ["C", 0.3333, 0.6667, 0.4264], ["C", 0.3333, 0.1667, 0.4264], ["C", 0.5, 0.5, 0.4264], ["C", 0.6667, 0.8333, 0.4264], ["C", 0.5, 1.0, 0.4264], ["C", 0.6667, 0.3333, 0.4264], ["C", 0.8333, 0.6667, 0.4264], ["C", 0.8333, 0.1667, 0.4264], ["Si", 1.0, 0.5, 0.3844], ["Si", 0.1667, 0.8333, 0.3844], ["Si", 0.0, 0.0, 0.3844], ["Si", 0.1667, 0.3333, 0.3844], ["Si", 0.3333, 0.6667, 0.3844], ["Si", 0.3333, 0.1667, 0.3844], ["Si", 0.5, 0.5, 0.3844], ["Si", 0.6667, 0.8333, 0.3844], ["Si", 0.5, 1.0, 0.3844], ["Si", 0.6667, 0.3333, 0.3844], ["Si", 0.8333, 0.6667, 0.3844], ["Si", 0.8333, 0.1667, 0.3844], ["C", 0.1667, 0.6667, 0.3704], ["C", 0.3333, 0.0, 0.3704], ["C", 0.1667, 0.1667, 0.3704], ["C", 0.3333, 0.5, 0.3704], ["C", 0.5, 0.8333, 0.3704], ["C", 0.5, 0.3333, 0.3704], ["C", 0.6667, 0.6667, 0.3704], ["C", 0.8333, 0.0, 0.3704], ["C", 0.6667, 0.1667, 0.3704], ["C", 0.8333, 0.5, 0.3704], ["C", 0.0, 0.8333, 0.3704], ["C", 0.0, 0.3333, 0.3704], ["H", 0.1667, 0.6667, 0.3467], ["H", 0.3333, 0.0, 0.3467], ["H", 0.1667, 0.1667, 0.3467], ["H", 0.3333, 0.5, 0.3467], ["H", 0.5, 0.8333, 0.3467], ["H", 0.5, 0.3333, 0.3467], ["H", 0.6667, 0.6667, 0.3467], ["H", 0.8333, 0.0, 0.3467], ["H", 0.6667, 0.1667, 0.3467], ["H", 0.8333, 0.5, 0.3467], ["H", 0.0, 0.8333, 0.3467], ["H", 0.0, 0.3333, 0.3467], ["Si", 0.9968, 0.4967, 0.9974], ["Si", 0.1657, 0.8354, 0.9994], ["Si", 0.997, 0.0028, 0.9996], ["Si", 0.1663, 0.3346, 0.0007], ["Si", 0.3307, 0.6685, 0.0005], ["Si", 0.3303, 0.1661, 0.0004], ["Si", 0.4993, 0.5036, 0.0007], ["Si", 0.662, 0.842, 0.9987], ["Si", 0.4943, 0.0018, 0.0013], ["Si", 0.6638, 0.3365, 0.9997], ["Si", 0.8275, 0.6685, 0.9989], ["Si", 0.8287, 0.1673, 0.9996], ["C", 0.1616, 0.6654, 0.0128], ["C", 0.3293, 0.0006, 0.0149], ["C", 0.165, 0.1683, 0.0141], ["C", 0.3314, 0.5017, 0.0141], ["C", 0.495, 0.8348, 0.0143], ["C", 0.4971, 0.3343, 0.0141], ["C", 0.6642, 0.6734, 0.0136], ["C", 0.8311, 0.0025, 0.0137], ["C", 0.6637, 0.169, 0.0139], ["C", 0.8334, 0.5021, 0.0128], ["C", 0.9975, 0.8347, 0.0125], ["C", 0.9979, 0.3331, 0.0131], ["Si", 0.1652, 0.6662, 0.0553], ["Si", 0.3327, 0.0, 0.0562], ["Si", 0.1663, 0.1669, 0.0559], ["Si", 0.3331, 0.5003, 0.056], ["Si", 0.4992, 0.8333, 0.0559], ["Si", 0.4997, 0.3334, 0.0558], ["Si", 0.6665, 0.6684, 0.0554], ["Si", 0.8329, 0.0002, 0.0556], ["Si", 0.6663, 0.1673, 0.0558], ["Si", 0.8339, 0.5005, 0.0551], ["Si", 0.9994, 0.8334, 0.0552], ["Si", 0.9994, 0.3333, 0.0555], ["C", 0.1667, 0.5, 0.0697], ["C", 0.3333, 0.8333, 0.0697], ["C", 0.1667, 1.0, 0.0697], ["C", 0.3333, 0.3333, 0.0697], ["C", 0.5, 0.6667, 0.0697], ["C", 0.5, 0.1667, 0.0697], ["C", 0.6667, 0.5, 0.0697], ["C", 0.8333, 0.8333, 0.0697], ["C", 0.6667, 1.0, 0.0697], ["C", 0.8333, 0.3333, 0.0697], ["C", 0.0, 0.6667, 0.0697], ["C", 0.0, 0.1667, 0.0697], ["Si", 0.1667, 0.5, 0.1117], ["Si", 0.3333, 0.8333, 0.1117], ["Si", 0.1667, 1.0, 0.1117], ["Si", 0.3333, 0.3333, 0.1117], ["Si", 0.5, 0.6667, 0.1117], ["Si", 0.5, 0.1667, 0.1117], ["Si", 0.6667, 0.5, 0.1117], ["Si", 0.8333, 0.8333, 0.1117], ["Si", 0.6667, 1.0, 0.1117], ["Si", 0.8333, 0.3333, 0.1117], ["Si", 0.0, 0.6667, 0.1117], ["Si", 0.0, 0.1667, 0.1117], ["C", 0.1667, 0.6667, 0.1257], ["C", 0.3333, 0.0, 0.1257], ["C", 0.1667, 0.1667, 0.1257], ["C", 0.3333, 0.5, 0.1257], ["C", 0.5, 0.8333, 0.1257], ["C", 0.5, 0.3333, 0.1257], ["C", 0.6667, 0.6667, 0.1257], ["C", 0.8333, 0.0, 0.1257], ["C", 0.6667, 0.1667, 0.1257], ["C", 0.8333, 0.5, 0.1257], ["C", 0.0, 0.8333, 0.1257], ["C", 0.0, 0.3333, 0.1257], ["Si", 0.1667, 0.6667, 0.1675], ["Si", 0.3333, 0.0, 0.1675], ["Si", 0.1667, 0.1667, 0.1675], ["Si", 0.3333, 0.5, 0.1675], ["Si", 0.5, 0.8333, 0.1675], ["Si", 0.5, 0.3333, 0.1675], ["Si", 0.6667, 0.6667, 0.1675], ["Si", 0.8333, 0.0, 0.1675], ["Si", 0.6667, 0.1667, 0.1675], ["Si", 0.8333, 0.5, 0.1675], ["Si", 0.0, 0.8333, 0.1675], ["Si", 0.0, 0.3333, 0.1675], ["C", 1.0, 0.5, 0.1814], ["C", 0.1667, 0.8333, 0.1814], ["C", 0.0, 0.0, 0.1814], ["C", 0.1667, 0.3333, 0.1814], ["C", 0.3333, 0.6667, 0.1814], ["C", 0.3333, 0.1667, 0.1814], ["C", 0.5, 0.5, 0.1814], ["C", 0.6667, 0.8333, 0.1814], ["C", 0.5, 1.0, 0.1814], ["C", 0.6667, 0.3333, 0.1814], ["C", 0.8333, 0.6667, 0.1814], ["C", 0.8333, 0.1667, 0.1814], ["Si", 1.0, 0.5, 0.2234], ["Si", 0.1667, 0.8333, 0.2234], ["Si", 0.0, 0.0, 0.2234], ["Si", 0.1667, 0.3333, 0.2234], ["Si", 0.3333, 0.6667, 0.2234], ["Si", 0.3333, 0.1667, 0.2234], ["Si", 0.5, 0.5, 0.2234], ["Si", 0.6667, 0.8333, 0.2234], ["Si", 0.5, 1.0, 0.2234], ["Si", 0.6667, 0.3333, 0.2234], ["Si", 0.8333, 0.6667, 0.2234], ["Si", 0.8333, 0.1667, 0.2234], ["C", 0.1667, 0.6667, 0.2374], ["C", 0.3333, 0.0, 0.2374], ["C", 0.1667, 0.1667, 0.2374], ["C", 0.3333, 0.5, 0.2374], ["C", 0.5, 0.8333, 0.2374], ["C", 0.5, 0.3333, 0.2374], ["C", 0.6667, 0.6667, 0.2374], ["C", 0.8333, 0.0, 0.2374], ["C", 0.6667, 0.1667, 0.2374], ["C", 0.8333, 0.5, 0.2374], ["C", 0.0, 0.8333, 0.2374], ["C", 0.0, 0.3333, 0.2374], ["H", 0.1667, 0.6667, 0.2611], ["H", 0.3333, 0.0, 0.2611], ["H", 0.1667, 0.1667, 0.2611], ["H", 0.3333, 0.5, 0.2611], ["H", 0.5, 0.8333, 0.2611], ["H", 0.5, 0.3333, 0.2611], ["H", 0.6667, 0.6667, 0.2611], ["H", 0.8333, 0.0, 0.2611], ["H", 0.6667, 0.1667, 0.2611], ["H", 0.8333, 0.5, 0.2611], ["H", 0.0, 0.8333, 0.2611], ["H", 0.0, 0.3333, 0.2611], ["O", 0.991, 0.241, 0.7018], ["O", 0.5829, 0.0459, 0.8578], ["Ti", 0.1007, 0.9134, 0.6781], ["O", 0.4388, 0.7008, 0.8103], ["Ti", 0.8973, 0.4161, 0.9196], ["O", 0.62, 0.4914, 0.6918], ["O", 0.6096, 0.7978, 0.8528], ["Ti", 0.3358, 0.3666, 0.7703], ["O", 0.6622, 0.3346, 0.6429], ["O", 0.1796, 0.5031, 0.8497], ["Ti", 0.2097, 0.5107, 0.9397], ["O", 0.7596, 0.5466, 0.7435], ["O", 0.7518, 0.8046, 0.8053], ["O", 0.0882, 0.0683, 0.6948], ["Ti", 0.6834, 0.191, 0.7935], ["O", 0.5888, 0.7404, 0.6919], ["O", 0.1503, 0.2618, 0.7582], ["O", 0.6545, 0.0024, 0.8026], ["O", 0.3266, 0.5019, 0.9122], ["La", 0.8106, 0.5886, 0.8658], ["Ti", 0.308, 0.6975, 0.778], ["O", 0.8788, 0.848, 0.8759], ["O", 0.1143, 0.6161, 0.7938], ["O", 0.4767, 0.0446, 0.9135], ["Ti", 0.5747, 0.6495, 0.8191], ["O", 0.4387, 0.34, 0.7418], ["Ti", 0.7061, 0.8185, 0.888], ["O", 0.0577, 0.6924, 0.8489], ["O", 0.8065, 0.2893, 0.8239], ["Ti", 0.6556, 0.6417, 0.6673], ["O", 0.1846, 0.8489, 0.9633], ["O", 0.3491, 0.6851, 0.6447], ["O", 0.4602, 0.8349, 0.7543], ["O", 0.8352, 0.6203, 0.8125], ["Ti", 0.6092, 0.8511, 0.7275], ["O", 0.6657, 0.2632, 0.7571], ["Ti", 0.3787, 0.9677, 0.8792], ["O", 0.174, 0.339, 0.9631], ["O", 0.6491, 0.8099, 0.6418], ["Ti", 0.1631, 0.6293, 0.8704], ["O", 0.164, 0.3107, 0.6451], ["O", 0.904, 0.4237, 0.875], ["O", 0.0014, 0.0199, 0.9635], ["Ti", 0.8431, 0.0085, 0.7977], ["O", 0.5081, 0.5042, 0.9648], ["La", 0.8455, 0.3313, 0.6811], ["O", 0.8147, 0.5219, 0.9166], ["O", 0.6848, 0.7553, 0.7474], ["Ti", 0.0316, 0.1626, 0.669], ["O", 0.8103, 0.1649, 0.9633], ["Ti", 0.3059, 0.9928, 0.9375], ["O", 0.1924, 0.7309, 0.7406], ["Ti", 0.3392, 0.9065, 0.7291], ["O", 0.1273, 0.928, 0.8113], ["O", 0.1074, 0.5461, 0.9102], ["O", 0.5495, 0.5117, 0.8486], ["Ti", 0.613, 0.3631, 0.7327], ["O", 0.9699, 0.7513, 0.7668], ["O", 0.0048, 0.9953, 0.644], ["La", 0.0998, 0.0662, 0.867], ["O", 0.8758, 0.1957, 0.7741], ["O", 0.3155, 0.1506, 0.9641], ["Ti", 0.9567, 0.1479, 0.7417], ["O", 0.3593, 0.1866, 0.6448], ["O", 0.5114, 0.4945, 0.6433], ["O", 0.8111, 0.6719, 0.6439], ["O", 0.969, 0.1168, 0.8257], ["O", 0.4728, 0.8911, 0.7009], ["Ti", 0.4437, 0.2846, 0.8398], ["Ti", 0.7315, 0.2454, 0.8673], ["O", 0.2211, 0.8588, 0.9009], ["O", 0.2615, 0.9568, 0.6995], ["O", 0.488, 0.0075, 0.9649], ["O", 0.2148, 0.0757, 0.915], ["O", 0.2893, 0.5218, 0.7723], ["O", 0.3202, 0.3043, 0.8655], ["O", 0.9334, 0.9965, 0.7643], ["Ti", 0.6507, 0.4975, 0.9425], ["O", 0.0039, 0.4768, 0.9607], ["La", 0.0604, 0.3718, 0.8081], ["O", 0.3292, 0.2656, 0.8053], ["Ti", 0.3207, 0.0276, 0.7996], ["O", 0.693, 0.954, 0.9083], ["O", 0.6192, 0.3221, 0.8621], ["Ti", 0.6551, 0.0316, 0.9407], ["O", 0.6521, 0.8789, 0.9637], ["O", 0.6639, 0.3534, 0.9634], ["O", 0.9429, 0.4789, 0.721], ["O", 0.9746, 0.7516, 0.6992], ["Ti", 0.7656, 0.6808, 0.7717], ["Ti", 0.4486, 0.4625, 0.891], ["O", 0.7563, 0.2278, 0.9096], ["O", 0.3568, 0.8789, 0.8071], ["Ti", 0.4995, 0.83, 0.6646], ["Ti", 0.5098, 0.883, 0.8329], ["O", 0.76, 0.0259, 0.7246], ["O", 0.633, 0.6353, 0.9031], ["O", 0.5747, 0.2423, 0.6979], ["O", 0.519, 0.1843, 0.8088], ["O", 0.3219, 0.6575, 0.9639], ["O", 0.5005, 0.3683, 0.9143], ["O", 0.5603, 0.5393, 0.7874], ["O", 0.8025, 0.6555, 0.9633], ["O", 0.9831, 0.4845, 0.6448], ["Ti", 0.1352, 0.1601, 0.9388], ["Ti", 0.5185, 0.3158, 0.6674], ["O", 0.356, 0.7917, 0.8629], ["O", 0.0518, 0.184, 0.9082], ["O", 0.156, 0.8465, 0.6445], ["O", 0.8631, 0.1597, 0.6457], ["Ti", 0.9803, 0.6517, 0.7314], ["Ti", 0.0298, 0.7259, 0.8069], ["O", 0.3369, 0.0816, 0.8517], ["O", 0.5204, 0.9876, 0.6435], ["O", 0.3368, 0.0232, 0.7601]]}, "structure_after_r2scan": {"lattice_angstrom": [[9.228, 5.328, 0.0], [-9.228, 5.328, 0.0], [0.0, 0.0, 45.089]], "sites_fractional": [["Si", 0.998, 0.4963, 0.6095], ["Si", 0.1648, 0.8324, 0.6094], ["Si", 0.0035, 0.9967, 0.6078], ["Si", 0.1676, 0.3301, 0.6084], ["Si", 0.3339, 0.6675, 0.6081], ["Si", 0.3375, 0.1682, 0.6088], ["Si", 0.5019, 0.4991, 0.6065], ["Si", 0.6658, 0.8294, 0.6058], ["Si", 0.5047, 0.9981, 0.6077], ["Si", 0.668, 0.3338, 0.606], ["Si", 0.8317, 0.6663, 0.6073], ["Si", 0.8406, 0.1636, 0.6081], ["C", 0.1659, 0.6656, 0.5955], ["C", 0.3357, 0.9994, 0.5955], ["C", 0.1695, 0.165, 0.5943], ["C", 0.3335, 0.4991, 0.5951], ["C", 0.5002, 0.8316, 0.5928], ["C", 0.5008, 0.3324, 0.5931], ["C", 0.6661, 0.6644, 0.5925], ["C", 0.8356, 0.9966, 0.594], ["C", 0.672, 0.1666, 0.5947], ["C", 0.8344, 0.5006, 0.5939], ["C", 0.0001, 0.8312, 0.5938], ["C", 0.0027, 0.3322, 0.5941], ["Si", 0.1663, 0.6665, 0.5528], ["Si", 0.3335, 0.9997, 0.5527], ["Si", 0.1672, 0.1662, 0.5522], ["Si", 0.3329, 0.4998, 0.5523], ["Si", 0.4995, 0.8328, 0.5515], ["Si", 0.4998, 0.333, 0.5516], ["Si", 0.6665, 0.6661, 0.5513], ["Si", 0.834, 0.9995, 0.5519], ["Si", 0.668, 0.1666, 0.5522], ["Si", 0.8338, 0.5004, 0.5521], ["Si", 0.9999, 0.8329, 0.552], ["Si", 0.0005, 0.3332, 0.5523], ["C", 0.1667, 0.5, 0.5381], ["C", 0.3333, 0.8333, 0.5381], ["C", 0.1667, 1.0, 0.5381], ["C", 0.3333, 0.3333, 0.5381], ["C", 0.5, 0.6667, 0.5381], ["C", 0.5, 0.1667, 0.5381], ["C", 0.6667, 0.5, 0.5381], ["C", 0.8333, 0.8333, 0.5381], ["C", 0.6667, 1.0, 0.5381], ["C", 0.8333, 0.3333, 0.5381], ["C", 0.0, 0.6667, 0.5381], ["C", 0.0, 0.1667, 0.5381], ["Si", 0.1667, 0.5, 0.4961], ["Si", 0.3333, 0.8333, 0.4961], ["Si", 0.1667, 1.0, 0.4961], ["Si", 0.3333, 0.3333, 0.4961], ["Si", 0.5, 0.6667, 0.4961], ["Si", 0.5, 0.1667, 0.4961], ["Si", 0.6667, 0.5, 0.4961], ["Si", 0.8333, 0.8333, 0.4961], ["Si", 0.6667, 1.0, 0.4961], ["Si", 0.8333, 0.3333, 0.4961], ["Si", 0.0, 0.6667, 0.4961], ["Si", 0.0, 0.1667, 0.4961], ["C", 0.1667, 0.6667, 0.4821], ["C", 0.3333, 0.0, 0.4821], ["C", 0.1667, 0.1667, 0.4821], ["C", 0.3333, 0.5, 0.4821], ["C", 0.5, 0.8333, 0.4821], ["C", 0.5, 0.3333, 0.4821], ["C", 0.6667, 0.6667, 0.4821], ["C", 0.8333, 0.0, 0.4821], ["C", 0.6667, 0.1667, 0.4821], ["C", 0.8333, 0.5, 0.4821], ["C", 0.0, 0.8333, 0.4821], ["C", 0.0, 0.3333, 0.4821], ["Si", 0.1667, 0.6667, 0.4402], ["Si", 0.3333, 0.0, 0.4402], ["Si", 0.1667, 0.1667, 0.4402], ["Si", 0.3333, 0.5, 0.4402], ["Si", 0.5, 0.8333, 0.4402], ["Si", 0.5, 0.3333, 0.4402], ["Si", 0.6667, 0.6667, 0.4402], ["Si", 0.8333, 0.0, 0.4402], ["Si", 0.6667, 0.1667, 0.4402], ["Si", 0.8333, 0.5, 0.4402], ["Si", 0.0, 0.8333, 0.4402], ["Si", 0.0, 0.3333, 0.4402], ["C", 1.0, 0.5, 0.4264], ["C", 0.1667, 0.8333, 0.4264], ["C", 0.0, 0.0, 0.4264], ["C", 0.1667, 0.3333, 0.4264], ["C", 0.3333, 0.6667, 0.4264], ["C", 0.3333, 0.1667, 0.4264], ["C", 0.5, 0.5, 0.4264], ["C", 0.6667, 0.8333, 0.4264], ["C", 0.5, 1.0, 0.4264], ["C", 0.6667, 0.3333, 0.4264], ["C", 0.8333, 0.6667, 0.4264], ["C", 0.8333, 0.1667, 0.4264], ["Si", 1.0, 0.5, 0.3844], ["Si", 0.1667, 0.8333, 0.3844], ["Si", 0.0, 0.0, 0.3844], ["Si", 0.1667, 0.3333, 0.3844], ["Si", 0.3333, 0.6667, 0.3844], ["Si", 0.3333, 0.1667, 0.3844], ["Si", 0.5, 0.5, 0.3844], ["Si", 0.6667, 0.8333, 0.3844], ["Si", 0.5, 1.0, 0.3844], ["Si", 0.6667, 0.3333, 0.3844], ["Si", 0.8333, 0.6667, 0.3844], ["Si", 0.8333, 0.1667, 0.3844], ["C", 0.1667, 0.6667, 0.3704], ["C", 0.3333, 0.0, 0.3704], ["C", 0.1667, 0.1667, 0.3704], ["C", 0.3333, 0.5, 0.3704], ["C", 0.5, 0.8333, 0.3704], ["C", 0.5, 0.3333, 0.3704], ["C", 0.6667, 0.6667, 0.3704], ["C", 0.8333, 0.0, 0.3704], ["C", 0.6667, 0.1667, 0.3704], ["C", 0.8333, 0.5, 0.3704], ["C", 0.0, 0.8333, 0.3704], ["C", 0.0, 0.3333, 0.3704], ["H", 0.1667, 0.6667, 0.3467], ["H", 0.3333, 0.0, 0.3467], ["H", 0.1667, 0.1667, 0.3467], ["H", 0.3333, 0.5, 0.3467], ["H", 0.5, 0.8333, 0.3467], ["H", 0.5, 0.3333, 0.3467], ["H", 0.6667, 0.6667, 0.3467], ["H", 0.8333, 0.0, 0.3467], ["H", 0.6667, 0.1667, 0.3467], ["H", 0.8333, 0.5, 0.3467], ["H", 0.0, 0.8333, 0.3467], ["H", 0.0, 0.3333, 0.3467], ["Si", 0.9986, 0.4965, 0.9976], ["Si", 0.1674, 0.8349, 0.9997], ["Si", 0.9985, 0.0023, 0.9994], ["Si", 0.1678, 0.3337, 0.0007], ["Si", 0.3322, 0.6677, 0.0007], ["Si", 0.3319, 0.1654, 0.0006], ["Si", 0.5007, 0.5025, 0.0006], ["Si", 0.663, 0.8402, 0.9993], ["Si", 0.4958, 0.0012, 0.0019], ["Si", 0.6652, 0.3363, 0.9999], ["Si", 0.8293, 0.6679, 0.9992], ["Si", 0.8296, 0.1665, 0.0001], ["C", 0.1633, 0.6651, 0.0129], ["C", 0.3307, 0.0003, 0.0151], ["C", 0.166, 0.1675, 0.014], ["C", 0.3328, 0.501, 0.014], ["C", 0.4962, 0.834, 0.0145], ["C", 0.4983, 0.3338, 0.0141], ["C", 0.6653, 0.6722, 0.0136], ["C", 0.8325, 0.0016, 0.0137], ["C", 0.665, 0.169, 0.0141], ["C", 0.8348, 0.5018, 0.0129], ["C", 0.9988, 0.8343, 0.0125], ["C", 0.9993, 0.3325, 0.0131], ["Si", 0.1654, 0.6661, 0.0553], ["Si", 0.3328, 1.0, 0.0563], ["Si", 0.1665, 0.1668, 0.0559], ["Si", 0.3334, 0.5, 0.0559], ["Si", 0.4992, 0.833, 0.056], ["Si", 0.4997, 0.3331, 0.0558], ["Si", 0.6665, 0.6682, 0.0555], ["Si", 0.8331, 1.0, 0.0556], ["Si", 0.6664, 0.1674, 0.0559], ["Si", 0.8342, 0.5004, 0.0551], ["Si", 0.9996, 0.8333, 0.0551], ["Si", 0.9996, 0.3331, 0.0555], ["C", 0.1667, 0.5, 0.0697], ["C", 0.3333, 0.8333, 0.0697], ["C", 0.1667, 1.0, 0.0697], ["C", 0.3333, 0.3333, 0.0697], ["C", 0.5, 0.6667, 0.0697], ["C", 0.5, 0.1667, 0.0697], ["C", 0.6667, 0.5, 0.0697], ["C", 0.8333, 0.8333, 0.0697], ["C", 0.6667, 1.0, 0.0697], ["C", 0.8333, 0.3333, 0.0697], ["C", 0.0, 0.6667, 0.0697], ["C", 0.0, 0.1667, 0.0697], ["Si", 0.1667, 0.5, 0.1117], ["Si", 0.3333, 0.8333, 0.1117], ["Si", 0.1667, 1.0, 0.1117], ["Si", 0.3333, 0.3333, 0.1117], ["Si", 0.5, 0.6667, 0.1117], ["Si", 0.5, 0.1667, 0.1117], ["Si", 0.6667, 0.5, 0.1117], ["Si", 0.8333, 0.8333, 0.1117], ["Si", 0.6667, 1.0, 0.1117], ["Si", 0.8333, 0.3333, 0.1117], ["Si", 0.0, 0.6667, 0.1117], ["Si", 0.0, 0.1667, 0.1117], ["C", 0.1667, 0.6667, 0.1257], ["C", 0.3333, 0.0, 0.1257], ["C", 0.1667, 0.1667, 0.1257], ["C", 0.3333, 0.5, 0.1257], ["C", 0.5, 0.8333, 0.1257], ["C", 0.5, 0.3333, 0.1257], ["C", 0.6667, 0.6667, 0.1257], ["C", 0.8333, 0.0, 0.1257], ["C", 0.6667, 0.1667, 0.1257], ["C", 0.8333, 0.5, 0.1257], ["C", 0.0, 0.8333, 0.1257], ["C", 0.0, 0.3333, 0.1257], ["Si", 0.1667, 0.6667, 0.1675], ["Si", 0.3333, 0.0, 0.1675], ["Si", 0.1667, 0.1667, 0.1675], ["Si", 0.3333, 0.5, 0.1675], ["Si", 0.5, 0.8333, 0.1675], ["Si", 0.5, 0.3333, 0.1675], ["Si", 0.6667, 0.6667, 0.1675], ["Si", 0.8333, 0.0, 0.1675], ["Si", 0.6667, 0.1667, 0.1675], ["Si", 0.8333, 0.5, 0.1675], ["Si", 0.0, 0.8333, 0.1675], ["Si", 0.0, 0.3333, 0.1675], ["C", 1.0, 0.5, 0.1814], ["C", 0.1667, 0.8333, 0.1814], ["C", 0.0, 0.0, 0.1814], ["C", 0.1667, 0.3333, 0.1814], ["C", 0.3333, 0.6667, 0.1814], ["C", 0.3333, 0.1667, 0.1814], ["C", 0.5, 0.5, 0.1814], ["C", 0.6667, 0.8333, 0.1814], ["C", 0.5, 1.0, 0.1814], ["C", 0.6667, 0.3333, 0.1814], ["C", 0.8333, 0.6667, 0.1814], ["C", 0.8333, 0.1667, 0.1814], ["Si", 1.0, 0.5, 0.2234], ["Si", 0.1667, 0.8333, 0.2234], ["Si", 0.0, 0.0, 0.2234], ["Si", 0.1667, 0.3333, 0.2234], ["Si", 0.3333, 0.6667, 0.2234], ["Si", 0.3333, 0.1667, 0.2234], ["Si", 0.5, 0.5, 0.2234], ["Si", 0.6667, 0.8333, 0.2234], ["Si", 0.5, 1.0, 0.2234], ["Si", 0.6667, 0.3333, 0.2234], ["Si", 0.8333, 0.6667, 0.2234], ["Si", 0.8333, 0.1667, 0.2234], ["C", 0.1667, 0.6667, 0.2374], ["C", 0.3333, 0.0, 0.2374], ["C", 0.1667, 0.1667, 0.2374], ["C", 0.3333, 0.5, 0.2374], ["C", 0.5, 0.8333, 0.2374], ["C", 0.5, 0.3333, 0.2374], ["C", 0.6667, 0.6667, 0.2374], ["C", 0.8333, 0.0, 0.2374], ["C", 0.6667, 0.1667, 0.2374], ["C", 0.8333, 0.5, 0.2374], ["C", 0.0, 0.8333, 0.2374], ["C", 0.0, 0.3333, 0.2374], ["H", 0.1667, 0.6667, 0.2611], ["H", 0.3333, 0.0, 0.2611], ["H", 0.1667, 0.1667, 0.2611], ["H", 0.3333, 0.5, 0.2611], ["H", 0.5, 0.8333, 0.2611], ["H", 0.5, 0.3333, 0.2611], ["H", 0.6667, 0.6667, 0.2611], ["H", 0.8333, 0.0, 0.2611], ["H", 0.6667, 0.1667, 0.2611], ["H", 0.8333, 0.5, 0.2611], ["H", 0.0, 0.8333, 0.2611], ["H", 0.0, 0.3333, 0.2611], ["O", 0.9945, 0.2509, 0.6998], ["O", 0.5986, 0.0439, 0.8593], ["Ti", 0.0904, 0.9109, 0.677], ["O", 0.4582, 0.6945, 0.8135], ["Ti", 0.9091, 0.4188, 0.9207], ["O", 0.6246, 0.4942, 0.6911], ["O", 0.6293, 0.8006, 0.8554], ["Ti", 0.3374, 0.3409, 0.7688], ["O", 0.6584, 0.3323, 0.6428], ["O", 0.1909, 0.4926, 0.8482], ["Ti", 0.2245, 0.5089, 0.9395], ["O", 0.7559, 0.5736, 0.7436], ["O", 0.7728, 0.8119, 0.8082], ["O", 0.0432, 0.0495, 0.6992], ["Ti", 0.707, 0.1877, 0.7933], ["O", 0.5871, 0.7386, 0.6924], ["O", 0.1565, 0.2335, 0.754], ["O", 0.6682, 0.9952, 0.8037], ["O", 0.3446, 0.5108, 0.9114], ["La", 0.8334, 0.5931, 0.8662], ["Ti", 0.3355, 0.6872, 0.783], ["O", 0.8983, 0.8493, 0.8775], ["O", 0.1384, 0.6156, 0.7904], ["O", 0.4916, 0.0398, 0.9144], ["Ti", 0.6001, 0.6492, 0.8214], ["O", 0.4643, 0.3485, 0.7419], ["Ti", 0.7259, 0.8202, 0.8903], ["O", 0.0802, 0.6874, 0.8476], ["O", 0.8236, 0.2863, 0.8242], ["Ti", 0.661, 0.6444, 0.6673], ["O", 0.1876, 0.848, 0.9636], ["O", 0.3483, 0.6842, 0.6448], ["O", 0.432, 0.8006, 0.7517], ["O", 0.8632, 0.6335, 0.8126], ["Ti", 0.6063, 0.8434, 0.7279], ["O", 0.6864, 0.2792, 0.7596], ["Ti", 0.3911, 0.9606, 0.8808], ["O", 0.1801, 0.3374, 0.9631], ["O", 0.6521, 0.8124, 0.6423], ["Ti", 0.1757, 0.6163, 0.87], ["O", 0.1623, 0.3134, 0.6449], ["O", 0.9212, 0.4271, 0.8751], ["O", 0.0051, 0.019, 0.9632], ["Ti", 0.8596, 0.0129, 0.7961], ["O", 0.5115, 0.5028, 0.9646], ["La", 0.8305, 0.3173, 0.6788], ["O", 0.8243, 0.5217, 0.9169], ["O", 0.6718, 0.7611, 0.7521], ["Ti", 0.0244, 0.1686, 0.6676], ["O", 0.8107, 0.1622, 0.9637], ["Ti", 0.3155, 0.9884, 0.9385], ["O", 0.1612, 0.7107, 0.7269], ["Ti", 0.3178, 0.8862, 0.7249], ["O", 0.1486, 0.9252, 0.811], ["O", 0.1185, 0.5414, 0.9104], ["O", 0.574, 0.5139, 0.8505], ["Ti", 0.647, 0.3784, 0.7328], ["O", 0.9887, 0.7473, 0.7653], ["O", 0.0142, 0.001, 0.6447], ["La", 0.1153, 0.0709, 0.8676], ["O", 0.8831, 0.1815, 0.7748], ["O", 0.3192, 0.1493, 0.9643], ["Ti", 0.9756, 0.1046, 0.7335], ["O", 0.357, 0.1883, 0.6454], ["O", 0.5132, 0.4972, 0.6435], ["O", 0.813, 0.6728, 0.6434], ["O", 0.9901, 0.1163, 0.8239], ["O", 0.4673, 0.8904, 0.7003], ["Ti", 0.4591, 0.2738, 0.8401], ["Ti", 0.7504, 0.2466, 0.8678], ["O", 0.236, 0.8557, 0.9032], ["O", 0.2517, 0.9721, 0.6988], ["O", 0.4903, 0.005, 0.9655], ["O", 0.223, 0.0699, 0.9152], ["O", 0.3049, 0.4971, 0.777], ["O", 0.3378, 0.3073, 0.8635], ["O", 0.9331, 0.9665, 0.7625], ["Ti", 0.6568, 0.4995, 0.9427], ["O", 0.0074, 0.4763, 0.961], ["La", 0.0713, 0.3624, 0.8058], ["O", 0.3471, 0.2458, 0.8035], ["Ti", 0.3402, 0.0227, 0.7978], ["O", 0.7171, 0.9614, 0.9094], ["O", 0.6357, 0.3201, 0.8615], ["Ti", 0.6598, 0.0258, 0.9416], ["O", 0.6527, 0.874, 0.964], ["O", 0.6657, 0.3535, 0.9636], ["O", 0.8703, 0.4621, 0.7177], ["O", 0.9495, 0.7571, 0.6971], ["Ti", 0.7895, 0.7052, 0.7736], ["Ti", 0.464, 0.4644, 0.8905], ["O", 0.7697, 0.2319, 0.9094], ["O", 0.3753, 0.8713, 0.8076], ["Ti", 0.499, 0.8282, 0.6645], ["Ti", 0.5291, 0.8833, 0.8351], ["O", 0.769, 0.0153, 0.7236], ["O", 0.6478, 0.6344, 0.9048], ["O", 0.578, 0.2447, 0.6979], ["O", 0.5339, 0.1671, 0.809], ["O", 0.3275, 0.6567, 0.9639], ["O", 0.5072, 0.3649, 0.9139], ["O", 0.6002, 0.5493, 0.7904], ["O", 0.8058, 0.6555, 0.9635], ["O", 0.9792, 0.4789, 0.6447], ["Ti", 0.1464, 0.1563, 0.9393], ["Ti", 0.5177, 0.3165, 0.6683], ["O", 0.3692, 0.786, 0.8643], ["O", 0.0726, 0.1908, 0.9079], ["O", 0.1496, 0.8403, 0.6452], ["O", 0.8629, 0.1545, 0.6448], ["Ti", 0.9625, 0.652, 0.728], ["Ti", 0.0548, 0.7265, 0.8058], ["O", 0.353, 0.0794, 0.8537], ["O", 0.524, 0.9885, 0.6437], ["O", 0.3369, 0.9979, 0.7587]]}, "definitions": "The barrier for holes is the channel's valence edge less the insulator's, and that for electrons is the insulator's conduction edge less the channel's. By our own rule, the glass's valence edge passes over one filled level for every 20 anions, which in oxides usually puts it 0.2 to 0.7 eV under the highest, and with nitrogen can put it further. Its conduction edge passes over up to as many empty levels that are spread over fewer than ten atoms.", "run_times": ["r²SCAN and HSE06 on the channel's crystal (8 atoms): 8 s on 16 vCPUs (Intel Xeon).", "melt, quench and vibrations of the glass with PET-MAD, 6 runs (103 atoms): 2,881 to 3,139 s each on 4 vCPUs (AMD EPYC).", "r²SCAN relaxation of the glass in the DFT code, 6 runs (103 atoms): 162 to 531 s each on 16 vCPUs (AMD EPYC, Intel Xeon).", "levels of the glass in the DFT code, once with HSE06 and twice with dielectric-dependent PBE0, 6 runs (103 atoms): 287 to 853 s each on 16 vCPUs (AMD EPYC, Intel Xeon).", "melt and quench of the insulator on the channel with PET-MAD, 10 runs (283 atoms): 866 to 1,458 s each on 16 vCPUs (AMD EPYC, Intel Xeon).", "r²SCAN relaxation of the stack in the DFT code, 10 runs (379 atoms): 269 to 809 s each on 16 vCPUs (Intel Xeon)."]}